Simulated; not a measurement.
{"series": "A molecule breaks one of a surface atom's bonds (the etchant: H₂O; the proton's relay: none; the surface: amorphous Si₃N₄ with 4.3 NH₂ and 4.3 NH per nm²; the site: 2; the bond: to *NH (a back bond); the atom's bonds to the solid: 3)", "what_changes": "the atom's end groups", "about": "These values are gathered from the members' own records, and the series may have further members that aren't given here. A pair of members is compared in the methods that have both. The methods disagree on it if two put it in opposite orders, each by more than any stated margin, and it's otherwise too close to tell if one is within that margin. Signs are counted likewise. A percentage is null where the mean size is within the margin. Agreement between methods doesn't show that they're right.", "quantities": [{"quantity": "the adsorption energy, in eV", "methods_and_checks": ["Plane-wave PAW DFT on slabs in VASP 6.6.1, with no zero-point terms. A learned potential proposed the structures, r²SCAN+rVV10 converged them, and any other method is a single point on those. Where 17 saddles from the same search were set against experiments, mostly for small molecules on silicon and metals, r²SCAN+rVV10's energy from the gas was off by 0.38 eV on average (70% of their mean size), and too low in 16. Against seven measured activation energies of eliminations from silanes, halodisilanes and germanes in the gas, r²SCAN+rVV10 with zero-point terms was off by 0.18 eV on average (8%), and missed our mark on the changes between like reactions (0.28 eV off, or about 100% of their mean size). On those molecules ωB97M-V (7%) and CCSD(T) (5%) met our marks. The highest step of one atom's removal didn't predict the measured activation energies of eight whole etches of Si and SiO₂, and missed our mark. Three of those, all by halogens or their atoms, had a stage for which no path to a stable product was found, and the other five were off by 0.8 eV on average (about 80%). These checks, and any counts of repeated searches, are from calculations in our DFT code, another code. The quickest 26 of 28 steps that were searched afresh in both codes had the same sort of outcome, though in one a search found only a part of the path. Their r²SCAN+rVV10 barriers and other energies differed by a mean 0.018 eV (under 2%), and by at most 0.05 eV but for two reaction energies (0.13 and 0.28 eV), whose searches probably found different products. The other 2 weren't compared. RPBE has no dispersion term, so can put a state that dispersion binds, as it does a large adsorbed molecule, far too high. The methods' agreement is therefore also counted without it."], "members": [{"member": "(NH₂)", "note": "Its own record lists a doubt.", "r²SCAN+rVV10": -0.73, "HSE06-D3(BJ)": -0.69, "rev-vdW-DF2": -0.67, "RPBE": -0.23}, {"member": "(OH)", "note": "Its own record lists a doubt. The bond may stay as a dative one, so this is an addition across it.", "r²SCAN+rVV10": -0.74, "HSE06-D3(BJ)": -0.7, "rev-vdW-DF2": -0.68, "RPBE": -0.24}, {"member": "F", "note": "Its own record lists a doubt. The bond may stay as a dative one, so this is an addition across it.", "r²SCAN+rVV10": -0.71, "HSE06-D3(BJ)": -0.67, "rev-vdW-DF2": -0.65, "RPBE": -0.22}], "agreement": {"margin": 0.03, "all methods but RPBE": {"on_each_member's_sign": {"agree": 3, "disagree": 0}, "on_each_pair's_order": {"agree": 0, "disagree": 0, "too_close_to_tell": 3}}, "all methods": {"on_each_member's_sign": {"agree": 3, "disagree": 0}, "on_each_pair's_order": {"agree": 0, "disagree": 0, "too_close_to_tell": 3}}, "HSE06-D3(BJ) against r²SCAN+rVV10": {"on_each_member's_sign": {"agree": 3, "disagree": 0}, "on_each_pair's_order": {"agree": 0, "disagree": 0, "too_close_to_tell": 3}, "mean_difference": 0.04, "mean_absolute_difference_as_percent_of_the_mean_size": 5.5, "mean_absolute_difference_in_changes_between_members_as_percent_of_their_mean_size": null}, "rev-vdW-DF2 against r²SCAN+rVV10": {"on_each_member's_sign": {"agree": 3, "disagree": 0}, "on_each_pair's_order": {"agree": 0, "disagree": 0, "too_close_to_tell": 3}, "mean_difference": 0.06, "mean_absolute_difference_as_percent_of_the_mean_size": 8.3, "mean_absolute_difference_in_changes_between_members_as_percent_of_their_mean_size": null}, "RPBE against r²SCAN+rVV10": {"on_each_member's_sign": {"agree": 3, "disagree": 0}, "on_each_pair's_order": {"agree": 0, "disagree": 0, "too_close_to_tell": 3}, "mean_difference": 0.497, "mean_absolute_difference_as_percent_of_the_mean_size": 68.3, "mean_absolute_difference_in_changes_between_members_as_percent_of_their_mean_size": null}}}]}